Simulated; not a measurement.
{"material": "amorphous SiO₂/largely crystalline HfO₂ with an oxide layer of Sn, at 10.9×10¹⁴ cations/cm²", "family": "thinner and thicker dipole layers between amorphous silica and largely crystalline hafnia", "design": {"dopant": "Sn", "codopant": null, "share": 50, "cations": 12}, "added_cations_1e14_per_cm2": {"Sn": 10.88}, "method": "Learned potentials made this structure. NEP89 quenched the two films, and PET-MAD relaxed them, and then, with every mass set to 25 u, melted the middle of the stack at 5000 K, held it at 3200 K for 4.5 ps, cooled it to 1400 K in 9 ps and then to 100 K, and relaxed it. r²SCAN at 500 eV (PAW, Γ point, dipole correction) then relaxed it for up to 12 steps, towards 0.12 eV/Å. Atoms tagged 0 stayed where the potentials put them, and those tagged 2 moved as one body. The undoped stacks' and crystalline oxides' values were calculated beforehand in the DFT code, with the same PAW files. A threshold shift is the vacuum step of a blank, which is the same stack with a layer of HfO₂, less this stack's. The blank's layer has as many cations as this one. What HSE06 adds to the blank is taken from a blank with eight. No cell was tested for whether bonds still join the silica to the hafnia.", "check_against_measurements": "At this dose the method failed its check. With La, Al and Y, mean shifts from the blank were 0.37 V off, where predicting no shift gives 0.29, though the three came out in the measured order. From the stack with no layer, which wasn't the check's zero, they were 0.20 V off. The measured values were interpolated or scaled from other doses, and the other elements and quantities are unchecked at this one. No measured shift was compared for Sn.", "limits": "There is no silicon channel, gate metal or fixed charge, and the layer was put at the interface by hand. The potentials have no explicit long-range electrostatics. PET-MAD's energies favour large dipoles more than r²SCAN's do, so it probably exaggerates differences between layers. The slab's free faces can set its gap. The melt's height is fixed by an assumed volume for each oxide, which the added thickness mostly repeats.", "note": "This is one small glass. Its step scatters from glass to glass by 0.6 to 1.2 V, depending on the layer, so only the mean of many is a prediction. A state's shares are as the DFT code divides it among the atoms, and another division would give other shares.", "zero_of_the_shifts": "The blank only adds HfO₂ to HfO₂, which should shift nothing, yet its vacuum step lies 0.41 ± 0.05 V from that of the stack with no layer, for an unknown cause. So the zero of these shifts is unsure by about that much, and those from the blank were mostly more negative than the measured ones.", "threshold_shift_of_all_cells_V": {"mean": 0.073, "standard_error": 0.07, "cells": 122, "mean_from_the_stack_with_no_layer": 0.473}, "r2SCAN": {"vacuum_step_hafnia_less_silica_eV": -2.674, "slab_gap_eV": 2.5, "highest_filled_state_shares": {"Si": 0.03, "O": 0.96, "Hf": 0.0, "Sn": 0.01}, "lowest_empty_state_shares": {"Si": 0.01, "O": 0.59, "Hf": 0.04, "Sn": 0.35}, "threshold_shift_V": 0.599, "largest_force_left_eV_per_angstrom": 0.114, "dopants": {"Sn": {"effective_coordination_number": 4.77, "oxygen_bond_angstrom": 2.021, "share_of_its_oxygens_on_Si": 0.42, "share_of_its_oxygens_on_Hf": 0.51}}, "Si_O_Si_bridges": 39, "oxygens_on_one_Si": 18, "O_O_bonds": 0}, "structure_from_the_learned_potentials": {"cell_angstrom": [10.5, 10.5, 31.0], "elements": "Si Si Si O O Si O Si O O O O O Si O Si O Si O O O Si O O Si O O O O O Si Si Si O Si Si O Si O O O O Si O Si O O O O O Si Si O O O Si Si O O O Si O O Si O O O O O O O O Hf O O O Hf O O O O O O O O O O O Hf Hf O O O O Hf O Hf Hf Hf Hf Hf O O O O Hf O Hf O Hf Hf O O O O Hf O O Hf O Hf Hf Hf O O Hf Hf O Hf Hf O O O O Hf O O O O O O O O O O O Sn O O O O O O O O Sn O O Sn O O O Sn Sn Sn Sn Sn Sn Sn O O O Sn Sn O O O O O O", "tags": "100000100111101010100010000011111100110000011010001111111110111101101000122212212212222111111221112121211212122211211122211221112212212111221221111111111111111111111111111111111111", "positions_angstrom": [[4.283, 3.896, 13.058], [4.351, 6.326, 8.949], [2.448, 8.462, 8.1], [2.838, 4.144, 6.26], [7.627, 9.33, 5.402], [5.653, 1.527, 7.849], [5.273, 0.668, 9.132], [7.677, 0.293, 6.096], [6.146, 0.677, 6.53], [9.296, 2.388, 12.746], [7.077, 6.392, 14.449], [3.781, 6.346, 10.489], [4.586, 10.47, 13.126], [7.079, 5.138, 6.202], [8.319, 7.984, 12.756], [1.261, 4.443, 6.51], [1.657, 3.53, 10.535], [0.442, 7.311, 6.45], [4.357, 9.417, 10.785], [1.574, 8.473, 6.716], [0.241, 3.421, 5.708], [9.214, 2.897, 6.025], [8.255, 5.221, 12.365], [8.537, 1.519, 5.366], [8.112, 7.9, 6.032], [5.745, 7.101, 8.79], [7.882, 7.853, 7.653], [10.353, 6.924, 7.901], [9.629, 4.232, 10.155], [9.415, 5.603, 15.704], [0.171, 7.418, 9.459], [8.969, 8.999, 11.643], [7.246, 4.934, 13.583], [0.862, 6.081, 10.215], [7.291, 6.694, 8.642], [4.309, 4.074, 6.938], [7.555, 7.855, 17.379], [6.98, 7.94, 13.668], [3.362, 9.729, 8.448], [4.557, 2.524, 7.251], [8.149, 4.062, 5.641], [8.451, 0.153, 7.514], [8.473, 1.536, 8.383], [9.499, 8.135, 10.317], [3.933, 0.022, 9.708], [7.405, 5.312, 7.794], [1.408, 8.445, 9.362], [3.285, 7.091, 8.014], [7.002, 2.208, 8.452], [9.685, 7.836, 5.598], [4.488, 9.057, 12.353], [8.216, 4.686, 10.828], [7.799, 6.095, 10.064], [3.168, 5.077, 13.166], [2.957, 10.017, 20.006], [10.237, 4.881, 16.863], [2.628, 2.382, 11.19], [9.183, 1.301, 9.785], [2.944, 1.23, 10.09], [4.376, 4.826, 8.373], [8.538, 2.308, 14.179], [7.306, 3.335, 10.885], [0.846, 6.997, 13.067], [0.654, 4.479, 9.714], [0.984, 4.418, 8.129], [4.02, 3.113, 11.64], [9.469, 1.705, 15.316], [9.368, 2.627, 7.623], [10.241, 9.685, 12.366], [7.318, 6.586, 5.468], [1.026, 5.926, 5.872], [5.529, 4.662, 6.013], [1.588, 9.888, 21.54], [3.894, 6.426, 23.812], [6.381, 1.18, 25.571], [3.894, 9.926, 23.813], [6.771, 2.893, 21.517], [6.424, 6.427, 23.614], [1.176, 6.422, 23.635], [5.316, 8.211, 21.929], [6.38, 4.678, 25.568], [3.582, 1.173, 25.632], [5.329, 1.241, 21.803], [8.821, 8.174, 25.634], [1.136, 4.673, 25.591], [6.381, 8.183, 25.564], [9.151, 2.92, 23.82], [8.084, 2.773, 19.479], [6.766, 9.929, 21.43], [3.912, 2.325, 16.46], [2.567, 7.939, 21.338], [0.021, 4.659, 21.919], [7.274, 1.3, 13.825], [6.423, 9.934, 23.61], [2.433, 6.424, 25.215], [2.398, 5.538, 19.614], [1.456, 6.257, 21.6], [9.266, 4.708, 20.155], [10.268, 1.171, 24.114], [9.457, 1.041, 20.03], [7.674, 9.925, 25.199], [2.65, 4.647, 21.966], [1.178, 9.925, 23.634], [5.148, 6.455, 20.068], [5.374, 4.704, 22.03], [2.433, 2.922, 25.214], [4.279, 0.422, 15.639], [10.266, 4.671, 24.117], [10.132, 8.148, 18.271], [7.674, 6.424, 25.201], [2.433, 9.924, 25.215], [9.15, 9.922, 23.818], [0.088, 8.096, 22.006], [0.019, 1.294, 21.871], [6.426, 2.923, 23.612], [1.464, 2.881, 21.566], [7.408, 0.221, 16.958], [7.86, 4.568, 21.605], [7.674, 2.921, 25.2], [3.581, 8.174, 25.631], [5.012, 4.676, 24.095], [1.916, 3.695, 18.321], [6.682, 6.484, 21.508], [1.178, 2.918, 23.632], [3.896, 2.925, 23.816], [9.356, 8.18, 20.33], [4.094, 1.126, 20.113], [2.189, 1.759, 17.767], [5.011, 8.178, 24.093], [5.013, 1.176, 24.094], [7.909, 1.194, 21.509], [1.137, 8.175, 25.592], [8.82, 4.671, 25.632], [6.036, 2.386, 16.183], [10.267, 8.174, 24.117], [6.516, 4.795, 17.521], [9.204, 5.039, 18.116], [2.12, 2.17, 15.314], [1.137, 1.175, 25.592], [8.823, 1.17, 25.633], [0.176, 6.437, 20.008], [9.151, 6.423, 23.822], [3.58, 4.675, 25.629], [3.154, 7.926, 18.326], [5.714, 8.023, 12.647], [0.2, 9.9, 20.183], [6.536, 2.86, 18.061], [8.238, 9.872, 19.811], [4.854, 1.626, 18.298], [0.305, 3.376, 16.947], [3.113, 8.313, 12.789], [7.839, 8.234, 21.776], [7.881, 3.79, 14.536], [2.579, 1.199, 21.75], [2.981, 2.984, 20.032], [4.102, 4.717, 20.432], [7.808, 10.104, 11.34], [1.536, 10.229, 14.823], [0.517, 8.757, 13.934], [1.171, 5.595, 17.236], [5.602, 3.384, 19.92], [1.985, 1.625, 12.45], [2.522, 6.554, 12.051], [1.387, 7.16, 18.425], [7.728, 6.067, 16.715], [3.018, 0.918, 13.978], [4.149, 8.289, 20.051], [6.27, 0.403, 15.339], [8.865, 9.371, 17.067], [9.769, 8.713, 15.442], [5.458, 9.855, 19.911], [4.202, 2.776, 14.244], [0.63, 1.362, 16.356], [8.143, 1.566, 11.407], [10.005, 0.505, 17.818], [5.761, 4.575, 13.089], [0.255, 3.064, 19.845], [8.146, 6.474, 20.072], [3.591, 4.046, 17.431], [6.806, 9.029, 14.81]]}, "structure_after_r2SCAN": {"cell_angstrom": [10.5, 10.5, 31.0], "elements": "Si Si Si O O Si O Si O O O O O Si O Si O Si O O O Si O O Si O O O O O Si Si Si O Si Si O Si O O O O Si O Si O O O O O Si Si O O O Si Si O O O Si O O Si O O O O O O O O Hf O O O Hf O O O O O O O O O O O Hf Hf O O O O Hf O Hf Hf Hf Hf Hf O O O O Hf O Hf O Hf Hf O O O O Hf O O Hf O Hf Hf Hf O O Hf Hf O Hf Hf O O O O Hf O O O O O O O O O O O Sn O O O O O O O O Sn O O Sn O O O Sn Sn Sn Sn Sn Sn Sn O O O Sn Sn O O O O O O", "tags": "100000100111101010100010000011111100110000011010001111111110111101101000122212212212222111111221112121211212122211211122211221112212212111221221111111111111111111111111111111111111", "positions_angstrom": [[4.437, 3.974, 12.974], [4.351, 6.326, 8.949], [2.448, 8.462, 8.1], [2.838, 4.144, 6.26], [7.627, 9.33, 5.402], [5.653, 1.527, 7.849], [5.304, 0.644, 9.124], [7.677, 0.293, 6.096], [6.146, 0.677, 6.53], [9.52, 2.507, 12.673], [7.221, 6.504, 14.408], [3.816, 6.349, 10.495], [4.747, 10.488, 13.066], [7.079, 5.138, 6.202], [8.441, 8.047, 12.72], [1.261, 4.443, 6.51], [1.73, 3.58, 10.535], [0.442, 7.311, 6.45], [4.364, 9.408, 10.76], [1.574, 8.473, 6.716], [0.241, 3.421, 5.708], [9.214, 2.897, 6.025], [8.396, 5.305, 12.321], [8.537, 1.519, 5.366], [8.112, 7.9, 6.032], [5.745, 7.101, 8.79], [7.882, 7.853, 7.653], [10.353, 6.924, 7.901], [9.671, 4.224, 10.13], [9.701, 5.859, 15.519], [0.186, 7.423, 9.446], [9.067, 9.06, 11.598], [7.387, 5.035, 13.532], [0.876, 6.095, 10.214], [7.291, 6.694, 8.642], [4.309, 4.074, 6.938], [7.905, 8.092, 17.329], [7.094, 8.04, 13.596], [3.362, 9.729, 8.448], [4.557, 2.524, 7.251], [8.149, 4.062, 5.641], [8.451, 0.153, 7.514], [8.473, 1.536, 8.383], [9.514, 8.167, 10.277], [3.954, 0.026, 9.69], [7.405, 5.312, 7.794], [1.426, 8.444, 9.37], [3.285, 7.091, 8.014], [7.002, 2.208, 8.452], [9.685, 7.836, 5.598], [4.575, 9.068, 12.318], [8.279, 4.712, 10.808], [7.826, 6.105, 10.052], [3.297, 5.121, 13.154], [3.304, 10.369, 19.846], [10.556, 5.229, 16.7], [2.738, 2.45, 11.156], [9.216, 1.304, 9.773], [3.005, 1.265, 10.08], [4.376, 4.826, 8.373], [8.777, 2.479, 14.108], [7.375, 3.36, 10.939], [0.934, 7.045, 13.025], [0.695, 4.496, 9.71], [0.984, 4.418, 8.129], [4.139, 3.206, 11.557], [9.703, 1.926, 15.277], [9.368, 2.627, 7.623], [10.383, 9.736, 12.258], [7.318, 6.586, 5.468], [1.026, 5.926, 5.872], [5.529, 4.662, 6.013], [1.951, 10.262, 21.38], [4.31, 6.808, 23.651], [6.797, 1.562, 25.41], [4.31, 10.308, 23.652], [7.141, 3.261, 21.328], [6.839, 6.809, 23.453], [1.592, 6.804, 23.474], [5.709, 8.581, 21.767], [6.796, 5.06, 25.407], [3.998, 1.554, 25.471], [5.711, 1.624, 21.642], [9.237, 8.556, 25.473], [1.552, 5.055, 25.43], [6.797, 8.565, 25.403], [9.566, 3.301, 23.658], [8.397, 3.074, 19.286], [7.144, 10.295, 21.27], [4.183, 2.501, 16.324], [2.962, 8.301, 21.174], [0.423, 5.044, 21.765], [7.527, 1.433, 13.747], [6.839, 10.315, 23.449], [2.849, 6.805, 25.054], [2.776, 5.885, 19.419], [1.848, 6.63, 21.442], [9.655, 5.084, 19.994], [10.684, 1.553, 23.953], [9.791, 1.406, 19.869], [8.09, 10.306, 25.038], [3.052, 5.036, 21.806], [1.594, 10.306, 23.472], [5.512, 6.837, 19.912], [5.768, 5.079, 21.862], [2.848, 3.304, 25.053], [4.54, 0.56, 15.601], [10.681, 5.053, 23.956], [10.525, 8.54, 18.136], [8.09, 6.806, 25.04], [2.848, 10.306, 25.054], [9.566, 10.304, 23.656], [0.489, 8.463, 21.851], [0.414, 1.68, 21.717], [6.841, 3.304, 23.45], [1.831, 3.258, 21.4], [7.684, 0.414, 16.828], [8.257, 4.906, 21.435], [8.089, 3.302, 25.039], [3.997, 8.555, 25.47], [5.428, 5.058, 23.934], [2.286, 4.074, 18.148], [7.064, 6.858, 21.349], [1.594, 3.3, 23.471], [4.312, 3.307, 23.654], [9.732, 8.551, 20.194], [4.432, 1.479, 19.99], [2.47, 2.092, 17.708], [5.427, 8.559, 23.932], [5.429, 1.558, 23.933], [8.288, 1.561, 21.367], [1.553, 8.557, 25.43], [9.236, 5.052, 25.471], [6.303, 2.583, 16.053], [10.682, 8.556, 23.956], [6.836, 5.092, 17.308], [9.554, 5.395, 17.973], [2.362, 2.252, 15.228], [1.553, 1.557, 25.43], [9.239, 1.552, 25.472], [0.559, 6.813, 19.849], [9.567, 6.805, 23.661], [3.996, 5.057, 25.468], [3.516, 8.287, 18.16], [5.817, 8.049, 12.597], [0.548, 10.273, 20.057], [6.829, 3.2, 17.874], [8.583, 10.217, 19.667], [5.17, 1.966, 18.188], [0.654, 3.733, 16.79], [3.217, 8.316, 12.8], [8.224, 8.609, 21.641], [8.084, 3.931, 14.488], [2.957, 1.573, 21.59], [3.352, 3.369, 19.877], [4.48, 5.096, 20.273], [7.891, 10.173, 11.402], [1.799, 10.233, 14.72], [0.72, 8.854, 13.811], [1.489, 5.966, 17.066], [5.974, 3.796, 19.734], [2.153, 1.715, 12.455], [2.586, 6.567, 12.035], [1.757, 7.515, 18.261], [8.017, 6.38, 16.492], [3.218, 0.951, 13.926], [4.518, 8.662, 19.875], [6.509, 0.536, 15.249], [9.165, 9.625, 16.944], [9.935, 8.864, 15.306], [5.808, 10.226, 19.769], [4.425, 2.833, 14.14], [0.854, 1.713, 16.344], [8.273, 1.623, 11.438], [10.241, 0.841, 17.756], [5.901, 4.689, 13.041], [0.607, 3.453, 19.691], [8.534, 6.845, 19.95], [3.904, 4.306, 17.155], [6.923, 9.13, 14.737]]}, "run_times": ["melt and quench of 2 cells with the learned potential PET-MAD, 64 runs (180 atoms): 2,368 to 6,278 s each on 4 vCPUs (AMD EPYC, Intel Xeon).", "r²SCAN relaxation, 126 runs (180 atoms): 95 to 953 s each on 16 vCPUs (AMD EPYC, Intel Xeon).", "HSE06 single point, 4 runs (180 atoms): 495 to 912 s each on 16 vCPUs (AMD EPYC, Intel Xeon)."]}